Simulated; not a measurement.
{"formula": "CaMgAuGa", "space_group": "C2/m", "property": "orbital make-up of the electronic states", "method": {"name": "r²SCAN, with Löwdin's projections of the states", "program": "our DFT code", "known_error": "In our tests on 61 crystals, our DFT code and VASP agreed within 0.05 eV on a centre and 1 point on a share nine times in ten, but another choice of orbitals often changes a share by 10 to 60% of itself, and typically moves a centre by 0.1 eV, or by 0.3 for an early metal's d and 0.7 for a metal's p."}, "notes": ["Our DFT code projects the states on free atoms' orbitals, made orthogonal by Löwdin's method, and our own script averages over energy, so counts and shares are approximate.", "A shell's centre is the mean energy of the middle 80% of its filled states, over all its element's atoms, and its marks are the means around their 10% and 90% points. Its count includes its share of the bonds, so a formally empty shell has one too.", "Energies are from the Fermi level, and states are counted down to −12 eV, or −17 for Ga 4s and Ga 4p. A shell may have gaps between its marks, so its centre is a mean and needn't be a level. Weight in a distant band can pull a mark far out, and the centre too.", "Densities of states are of both spins, and are converged to about 5%, except beside narrow peaks and in dips. Those at the Fermi level are averaged over about 0.1 eV, so beside a steep edge they take in its tail.", "The rest of the states lies in shells that aren't named, such as most elements' outer s, or in no orbital, as between the atoms. Most metals' empty p shells aren't projected on, so their neighbours' counts and shares take in part of that weight.", "The empty d shell of Ca is projected on for the shares, and not for the counts.", "The d shell of Ca is wide enough to take in part of the neighbours' states, so its weight at the Fermi level can be too high.", "These states are calculated without spin–orbit coupling, which would split Au 5d."], "structure": {"cell": {"a": 10.291, "b": 4.499, "c": 7.522, "beta": 95.49}, "sites": [["Ca", "4i", 0.0737, 0, 0.2782], ["Mg", "4i", 0.3465, 0, 0.0607], ["Au", "4i", 0.2184, 0, 0.7224], ["Ga", "4i", 0.3734, 0, 0.4393]], "relaxed_in": "r²SCAN", "starting_structure": "a calculated one from the Open Quantum Materials Database"}, "values": {"filled_shells": {"Au 5d": {"electrons_per_atom": 9.7, "centre_eV": -5.08, "lower_mark_eV": -5.7, "upper_mark_eV": -4.3}, "Ga 4s": {"electrons_per_atom": 1.5, "centre_eV": -6.22, "lower_mark_eV": -8.7, "upper_mark_eV": -1.7}, "Ga 4p": {"electrons_per_atom": 2.8, "centre_eV": -2.65, "lower_mark_eV": -6.3, "upper_mark_eV": -0.4}}, "states_at_the_fermi_level_per_eV_per_atom": 0.38, "mean_states_per_eV_per_atom_in_ranges_from_the_fermi_level": {"−1.5 to 0 eV": 0.42, "−0.3 to 0 eV": 0.46, "0 to 0.3 eV": 0.35, "0 to 1.5 eV": 0.34}, "shares_at_the_fermi_level_percent": {"Ga 4p": 32, "Ca 3d": 27, "Au 5d": 4, "Ga 4s": 3, "the rest": 35}, "states_at_the_fermi_level_per_eV_per_atom_of_its_element": {"Ca 3d": 0.41, "Au 5d": 0.06, "Ga 4s": 0.04, "Ga 4p": 0.48}}, "ground_state": {"method": "r²SCAN", "program": "our DFT code", "energy_above_hull_meV_per_atom": 54, "magnetic_order": "none"}, "notes_on_the_results": {"notes": ["Within 1.5 eV of the Fermi level the density of states, per eV and atom and averaged over about 0.1 eV, is highest (0.52) at −0.70 eV. It stays above half of that from −2.53 to +0.97 eV, which reaches beyond those 1.5 eV. Within 1.5 eV of the Fermi level it is lowest (0.25) at +1.10 eV."]}, "run_times": {"this_property": ["Our DFT code, r²SCAN single point with density of states, 2 runs (8 atoms, 405 k-points, 2,304-point k-mesh for the density of states): 27 to 30 s each on 16 vCPUs (AMD EPYC).", "Of these, the runs added for the analysis of the shells (methods run: r²SCAN) used 7.2 vCPU-minutes.", "Of these, the runs added for the analysis of the Fermi level (methods run: r²SCAN) used 8.0 vCPU-minutes.", "A calculation may also rest on runs that weren't added for it."]}}